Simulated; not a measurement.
{"material": "amorphous SiO₂/largely crystalline HfO₂ with an oxide layer of 75% Al and 25% La", "family": "dipole layers between amorphous silica and largely crystalline hafnia", "design": {"dopant": "Al", "codopant": "La", "share": 25}, "added_cations_1e14_per_cm2": {"Al": 5.44, "La": 1.81}, "method": "Learned potentials made this structure. NEP89 quenched the two films, and PET-MAD relaxed them, and then, with every mass set to 25 u, melted the middle of the stack at 5000 K, held it at 3200 K for 4.5 ps, cooled it to 1400 K in 9 ps and then to 100 K, and relaxed it. r²SCAN at 500 eV (PAW, Γ point, dipole correction) then relaxed it for up to 12 steps, towards 0.12 eV/Å. Atoms tagged 0 stayed where the potentials put them, and those tagged 2 moved as one body. The undoped stacks' and crystalline oxides' values were calculated beforehand in the DFT code, with the same PAW files. A threshold shift is the vacuum step of a blank, which is the same stack with a layer of HfO₂, less this stack's.", "check_against_measurements": "This method missed its check: for six elements, differences between mean shifts were 0.32 V off, where 0.25 was allowed and predicting no change gives 0.44. That supports a large change's direction, and not its size. The other quantities are unchecked. Measured with Al alone, in other stacks: +40 mV for each 10¹⁴/cm² (Suarez-Segovia et al., IEEE Electron Device Letters), and +0.12 V for 0.56 nm of its oxide (Zheng et al., IEEE Transactions on Electron Devices, 2022).", "limits": "There is no silicon channel, gate metal or fixed charge, and the layer was put at the interface by hand. The potentials have no explicit long-range electrostatics. PET-MAD's energies favour large dipoles more than r²SCAN's do, so it probably exaggerates differences between layers. The slab's free faces can set its gap. The melt's height is fixed by an assumed volume for each oxide, which the added thickness mostly repeats.", "note": "This is one small glass. Its step scatters from glass to glass by 0.6 to 1.2 V, depending on the layer, so only the mean of many is a prediction. A state's shares are as the DFT code divides it among the atoms, and another division would give other shares.", "zero_of_the_shifts": "The blank only adds HfO₂ to HfO₂, which should shift nothing, yet its vacuum step lies 0.26 ± 0.05 V from that of the stack with no layer, for an unknown cause. So the zero of these shifts is unsure by about that much, and those from the blank were mostly more negative than the measured ones. This layer's mean shift is negative from the blank and positive from the stack with no layer, so the calculation doesn't show which way it moves a threshold.", "threshold_shift_of_all_cells_V": {"mean": -0.22, "standard_error": 0.081, "cells": 126, "mean_from_the_stack_with_no_layer": 0.052}, "r2SCAN": {"vacuum_step_hafnia_less_silica_eV": -2.096, "slab_gap_eV": 3.46, "highest_filled_state_shares": {"O": 0.94, "Si": 0.0, "Hf": 0.01, "Al": 0.04, "La": 0.0}, "lowest_empty_state_shares": {"O": 0.38, "Si": 0.0, "Hf": 0.49, "Al": 0.0, "La": 0.13}, "threshold_shift_V": 0.097, "largest_force_left_eV_per_angstrom": 0.102, "dopants": {"Al": {"effective_coordination_number": 4.03, "oxygen_bond_angstrom": 1.783, "share_of_its_oxygens_on_Si": 0.2, "share_of_its_oxygens_on_Hf": 0.7}, "La": {"effective_coordination_number": 4.25, "oxygen_bond_angstrom": 2.381, "share_of_its_oxygens_on_Si": 0.3, "share_of_its_oxygens_on_Hf": 0.7}}, "Si_O_Si_bridges": 45, "oxygens_on_one_Si": 6, "O_O_bonds": 0}, "HSE06_on_that_structure": {"vacuum_step_hafnia_less_silica_eV": -2.249, "slab_gap_eV": 4.515}, "structure_from_the_learned_potentials": {"cell_angstrom": [10.5, 10.5, 29.0], "elements": "O O O O Si O O Si O O O Si O O Si O O Si O O O O O O O O O O Si O Si O Si O O Si O Si O O O O Si O Si O O Si O O Si Si Si O O Si O O O O O Si Si O Si Si O Si Si Si O O O O O O O O O O O Hf Hf O Hf Hf O O O O O O O O O O O O O Hf O Hf O Hf O O O Hf O O O O Hf O O O O O Hf O Hf O Hf Hf Hf Hf Hf Hf Hf Hf O O O Hf Hf O O Hf O O O Hf O Hf O O Al O O Al Al O O Al La O O O O Al O La Al O", "tags": "10111101010011110011001101001001100010001001010101010111000000010100100111211111222121211122212122222212121112221111221211211111212212222222111211111111111111111111", "positions_angstrom": [[1.104, 1.862, 10.116], [8.316, 8.392, 5.638], [4.928, 3.896, 11.916], [3.782, 8.933, 13.717], [1.379, 2.917, 11.33], [8.652, 4.76, 12.401], [6.318, 6.711, 5.459], [4.271, 2.432, 11.696], [1.421, 1.264, 5.713], [6.439, 0.597, 10.338], [6.534, 1.057, 6.138], [5.37, 5.598, 6.151], [4.047, 9.751, 10.374], [4.3, 5.472, 10.002], [8.394, 9.073, 11.727], [1.432, 10.29, 13.517], [9.181, 1.003, 5.779], [1.27, 0.757, 9.01], [7.237, 9.999, 12.473], [1.487, 4.415, 10.789], [0.269, 9.429, 5.914], [5.67, 9.144, 5.946], [8.343, 7.503, 12.301], [3.105, 7.54, 9.153], [2.613, 5.385, 7.754], [6.606, 5.813, 11.101], [7.86, 4.992, 8.315], [8.038, 2.604, 7.496], [5.049, 5.448, 11.463], [3.978, 0.631, 5.914], [2.709, 4.539, 6.37], [9.182, 6.166, 10.291], [2.735, 8.81, 10.132], [3.137, 3.019, 6.667], [5.168, 0.045, 8.211], [8.206, 8.943, 8.538], [1.496, 9.741, 9.61], [0.126, 0.5, 6.297], [1.202, 4.577, 5.778], [2.591, 0.856, 8.083], [2.714, 2.381, 12.125], [9.595, 8.329, 7.959], [6.825, 8.054, 6.22], [2.242, 8.298, 11.634], [2.78, 1.459, 6.582], [4.285, 1.902, 10.132], [8.992, 4.563, 5.976], [8.107, 6.08, 11.554], [10.44, 6.802, 5.985], [5.321, 1.453, 12.515], [10.389, 5.257, 6.458], [2.26, 8.961, 13.231], [3.793, 6.082, 8.595], [9.748, 9.827, 12.04], [9.156, 3.608, 10.096], [6.749, 0.953, 11.893], [3.939, 5.173, 5.482], [8.042, 10.459, 7.972], [7.034, 8.044, 7.849], [0.086, 0.824, 7.909], [4.993, 6.322, 7.551], [9.786, 8.22, 6.344], [7.77, 4.099, 6.966], [8.129, 8.894, 10.131], [9.235, 4.966, 9.185], [4.938, 0.453, 9.737], [6.305, 4.276, 6.307], [5.329, 0.082, 6.588], [9.014, 3.266, 11.693], [7.97, 1.132, 6.861], [10.423, 5.112, 8.093], [9.581, 1.145, 14.633], [7.191, 5.571, 18.138], [3.988, 1.528, 18.095], [5.755, 7.008, 23.487], [9.827, 7.125, 19.895], [4.38, 3.586, 19.908], [9.97, 1.309, 17.631], [4.906, 10.447, 19.879], [1.632, 8.18, 16.943], [8.517, 1.757, 21.724], [1.797, 8.754, 23.113], [4.384, 0.005, 22.014], [7.026, 3.597, 19.936], [9.631, 3.507, 22.014], [5.714, 5.131, 19.468], [5.795, 5.252, 21.531], [9.715, 5.271, 18.158], [7.876, 2.145, 11.979], [5.728, 3.407, 17.772], [8.196, 7.003, 23.539], [2.945, 0.004, 23.538], [3.268, 5.255, 21.725], [4.218, 8.811, 18.161], [0.504, 7.007, 23.485], [9.84, 3.306, 19.785], [5.755, 3.504, 23.488], [0.547, 8.753, 21.528], [2.945, 3.504, 23.541], [1.796, 5.254, 23.113], [8.196, 0.004, 23.537], [7.049, 8.754, 23.114], [1.906, 6.994, 19.34], [1.797, 1.752, 23.113], [9.852, 8.731, 17.854], [0.545, 5.255, 21.527], [9.859, 10.437, 19.88], [0.722, 8.66, 19.36], [4.997, 7.028, 19.944], [3.268, 1.756, 21.724], [8.519, 8.754, 21.724], [8.516, 5.256, 21.723], [0.16, 7.704, 15.629], [3.76, 3.849, 15.888], [1.8, 3.24, 19.061], [9.398, 8.922, 14.573], [8.196, 3.506, 23.541], [5.795, 1.746, 21.531], [3.221, 7.13, 17.466], [0.545, 1.746, 21.529], [1.798, 4.524, 15.374], [0.279, 5.829, 15.277], [7.048, 1.753, 23.115], [8.555, 7.084, 18.245], [5.744, 1.985, 19.362], [0.864, 5.148, 19.234], [0.539, 1.622, 19.339], [8.327, 3.664, 18.344], [4.382, 3.506, 22.017], [3.526, 3.548, 17.831], [2.945, 7.004, 23.538], [5.796, 8.752, 21.531], [4.462, 5.498, 17.906], [9.634, 0.006, 22.012], [7.048, 5.254, 23.115], [3.268, 8.755, 21.724], [0.505, 3.506, 23.483], [4.383, 7.006, 22.014], [5.755, 0.006, 23.487], [0.504, 0.005, 23.485], [7.249, 8.619, 18.893], [8.455, 10.319, 17.994], [1.399, 7.773, 13.981], [9.633, 7.005, 22.012], [6.372, 7.602, 14.695], [2.035, 5.218, 17.493], [10.173, 10.362, 13.675], [8.44, 3.221, 16.456], [7.56, 9.85, 16.383], [7.766, 8.493, 15.282], [5.588, 8.681, 19.595], [7.473, 1.406, 18.67], [0.88, 2.961, 15.953], [3.596, 10.412, 18.617], [0.992, 6.046, 12.266], [2.092, 4.737, 13.489], [10.48, 2.821, 12.234], [4.023, 6.732, 15.621], [4.612, 6.388, 12.696], [9.82, 2.185, 15.948], [8.588, 7.187, 16.264], [5.787, 5.06, 15.919], [4.718, 7.531, 14.092], [1.913, 10.418, 19.153]]}, "structure_after_r2SCAN": {"cell_angstrom": [10.5, 10.5, 29.0], "elements": "O O O O Si O O Si O O O Si O O Si O O Si O O O O O O O O O O Si O Si O Si O O Si O Si O O O O Si O Si O O Si O O Si Si Si O O Si O O O O O Si Si O Si Si O Si Si Si O O O O O O O O O O O Hf Hf O Hf Hf O O O O O O O O O O O O O Hf O Hf O Hf O O O Hf O O O O Hf O O O O O Hf O Hf O Hf Hf Hf Hf Hf Hf Hf Hf O O O Hf Hf O O Hf O O O Hf O Hf O O Al O O Al Al O O Al La O O O O Al O La Al O", "tags": "10111101010011110011001101001001100010001001010101010111000000010100100111211111222121211122212122222212121112221111221211211111212212222222111211111111111111111111", "positions_angstrom": [[1.06, 1.818, 10.149], [8.316, 8.392, 5.638], [5.008, 3.85, 11.887], [4.021, 8.843, 13.68], [1.431, 2.905, 11.3], [8.671, 4.754, 12.395], [6.318, 6.711, 5.459], [4.329, 2.396, 11.676], [1.421, 1.264, 5.713], [6.496, 0.579, 10.343], [6.534, 1.057, 6.138], [5.37, 5.598, 6.151], [4.104, 9.745, 10.38], [4.301, 5.407, 9.964], [8.422, 9.023, 11.68], [1.615, 10.158, 13.422], [9.181, 1.003, 5.779], [1.27, 0.757, 9.01], [7.352, 10.005, 12.471], [1.542, 4.372, 10.686], [0.269, 9.429, 5.914], [5.67, 9.144, 5.946], [8.274, 7.476, 12.29], [3.145, 7.545, 9.131], [2.613, 5.385, 7.754], [6.662, 5.725, 11.001], [7.86, 4.992, 8.315], [8.038, 2.604, 7.496], [5.105, 5.386, 11.376], [3.978, 0.631, 5.914], [2.709, 4.539, 6.37], [9.22, 6.167, 10.292], [2.794, 8.814, 10.105], [3.137, 3.019, 6.667], [5.168, 0.045, 8.211], [8.206, 8.943, 8.538], [1.541, 9.738, 9.614], [0.126, 0.5, 6.297], [1.202, 4.577, 5.778], [2.591, 0.856, 8.083], [2.764, 2.328, 12.076], [9.595, 8.329, 7.959], [6.825, 8.054, 6.22], [2.382, 8.24, 11.601], [2.78, 1.459, 6.582], [4.352, 1.889, 10.114], [8.992, 4.563, 5.976], [8.126, 6.055, 11.525], [10.44, 6.802, 5.985], [5.389, 1.435, 12.515], [10.389, 5.257, 6.458], [2.5, 8.858, 13.186], [3.793, 6.082, 8.595], [9.86, 9.634, 11.902], [9.176, 3.608, 10.094], [6.824, 0.943, 11.889], [3.939, 5.173, 5.482], [8.042, 10.459, 7.972], [7.034, 8.044, 7.849], [0.086, 0.824, 7.909], [4.993, 6.322, 7.551], [9.786, 8.22, 6.344], [7.77, 4.099, 6.966], [8.079, 8.852, 10.117], [9.235, 4.966, 9.185], [4.996, 0.439, 9.737], [6.305, 4.276, 6.307], [5.329, 0.082, 6.588], [9.067, 3.274, 11.689], [7.97, 1.132, 6.861], [10.423, 5.112, 8.093], [9.677, 0.886, 14.384], [7.428, 5.211, 17.838], [4.27, 1.152, 17.739], [6.034, 6.63, 23.15], [10.093, 6.775, 19.556], [4.633, 3.191, 19.579], [10.214, 1.008, 17.306], [5.167, 10.089, 19.551], [1.85, 7.837, 16.926], [8.797, 1.378, 21.387], [2.077, 8.375, 22.776], [4.663, -0.374, 21.677], [7.276, 3.227, 19.601], [9.91, 3.128, 21.676], [5.957, 4.742, 19.139], [6.075, 4.873, 21.194], [9.964, 4.924, 17.855], [7.939, 2.144, 11.98], [5.966, 3.05, 17.442], [8.476, 6.624, 23.202], [3.224, -0.374, 23.2], [3.548, 4.876, 21.388], [4.506, 8.464, 17.856], [0.783, 6.628, 23.148], [10.117, 2.948, 19.476], [6.034, 3.126, 23.151], [0.826, 8.374, 21.191], [3.224, 3.126, 23.204], [2.076, 4.876, 22.776], [8.475, -0.375, 23.2], [7.329, 8.375, 22.777], [2.186, 6.572, 19.148], [2.077, 1.374, 22.776], [10.061, 8.374, 17.513], [0.825, 4.876, 21.19], [10.132, 10.056, 19.532], [1.005, 8.274, 18.982], [5.231, 6.666, 19.579], [3.547, 1.377, 21.387], [8.799, 8.375, 21.387], [8.796, 4.877, 21.386], [0.382, 7.443, 15.501], [3.975, 3.524, 15.558], [2.057, 2.847, 18.72], [9.651, 8.633, 14.398], [8.475, 3.127, 23.204], [6.075, 1.368, 21.194], [3.491, 6.748, 17.328], [0.824, 1.367, 21.192], [2.019, 4.288, 15.106], [0.494, 5.603, 14.977], [7.327, 1.374, 22.778], [8.769, 6.722, 17.954], [6.001, 1.609, 19.022], [1.106, 4.762, 18.934], [0.807, 1.241, 19.014], [8.595, 3.311, 18.039], [4.662, 3.127, 21.68], [3.769, 3.153, 17.493], [3.224, 6.625, 23.201], [6.075, 8.374, 21.194], [4.675, 5.089, 17.619], [9.913, -0.373, 21.675], [7.327, 4.876, 22.778], [3.547, 8.376, 21.387], [0.784, 3.128, 23.146], [4.662, 6.628, 21.677], [6.034, -0.373, 23.15], [0.783, -0.374, 23.148], [7.507, 8.278, 18.592], [8.701, 9.979, 17.669], [1.701, 7.655, 13.964], [9.913, 6.626, 21.675], [6.532, 7.271, 14.563], [2.259, 4.876, 17.202], [10.359, 10.107, 13.518], [8.657, 2.955, 16.144], [7.76, 9.519, 16.098], [7.983, 8.145, 15.03], [5.849, 8.327, 19.272], [7.738, 1.066, 18.348], [1.089, 2.696, 15.593], [3.859, 10.054, 18.274], [1.128, 6.001, 12.192], [2.367, 4.664, 13.26], [10.548, 2.896, 12.245], [4.169, 6.454, 15.447], [4.679, 6.358, 12.565], [10.034, 1.929, 15.648], [8.794, 6.834, 15.985], [6.002, 4.707, 15.592], [4.86, 7.358, 14.012], [2.184, 10.07, 18.829]]}, "run_times": ["melt and quench of 2 cells with the learned potential PET-MAD, 64 runs (164 atoms): 3,128 to 5,920 s each on 4 vCPUs (AMD EPYC).", "r²SCAN relaxation, 128 runs (164 atoms): 128 to 1,549 s each on 16 vCPUs (AMD EPYC, Intel Xeon).", "HSE06 single point, 4 runs (164 atoms): 584 to 747 s each on 16 vCPUs (Intel Xeon)."]}